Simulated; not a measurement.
{"formula": "NaIn2NpBr6", "space_group": "R3", "property": "effective masses", "method": {"name": "r²SCAN+rVV10 without spin–orbit coupling or phonons, as the bare bands' conductivity masses, averaged over each edge's carriers at 300 K", "program": "The DFT code and BoltzTraP2 26.3.1"}, "notes": ["A carrier's mass is the harmonic mean over directions.", "The distance to the next band is the least at one k-point, among the states within 0.1 eV of the edge.", "A density-of-states mass is that of one band with both spins which would hold as many carriers.", "The moments are held in their order, which a real crystal may have lost at 300 K. Another order, even of nearly the same energy, can halve or double a heavy mass.", "Values are capped at 50 mₑ. A heavier mass is only rough, and the interpolation's noise can make it far too light.", "In reality an actinide's 5f bands are much changed by spin–orbit coupling and by correlation, which are left out, so the figures for any edge that is made of them are only a rough guide.", "Coordinates of k are in the reciprocal axes of the conventional cell.", "The remaining notes are on the crystal's structure and ground state.", "A partly filled 5f shell has several states in r²SCAN, and a calculation can end in one that is up to 0.1 eV per atom above the lowest, with another gap and another ranking of the magnetic orders.", "The ground state's moments on neptunium are the spins alone, without the orbital moments that spin–orbit coupling brings. The real moments on neptunium, and their order, may be quite different, or they may vanish.", "r²SCAN puts the filled 5f levels of neptunium too high and the empty ones too low, so the real gap may be much wider than r²SCAN's, as it was by 1.5 to 2 eV in our tests of three dioxides.", "r²SCAN+rVV10 can choose the wrong magnetic order, or give one to a crystal that really has none."], "caution": "Some of these results are doubtful; see the notes after them.", "structure": {"cell": {"a": 7.923, "c": 19.165}, "sites": [["Na", "3a", 0, 0, 0], ["In", "3a", 0, 0, 0.2196], ["In", "3a", 0, 0, 0.7252], ["Np", "3a", 0, 0, 0.5051], ["Br", "9b", 0.0102, 0.5926, 0.7615], ["Br", "9b", 0.0259, 0.4138, 0.2674]], "relaxed_in": "r²SCAN+rVV10", "starting_structure": "a calculated one from the Alexandria database"}, "values": {"electron_mass_mₑ": "over 50", "electron_masses_by_direction_mₑ": {"in the ab plane": "over 50", "along c": "over 50"}, "electron_density_of_states_mass_mₑ": 18, "effective_density_of_conduction_states_at_300_K_per_cm3": 1.8e+21, "conduction_bottom_at": "zone-boundary point k = (0, 0, 1.5)", "distance_to_the_next_conduction_band_of_its_spin_eV": 0.08, "distance_to_the_conduction_bottom_of_the_other_spin_eV": 0.68, "hole_mass_mₑ": 38, "hole_masses_by_direction_mₑ": {"in the ab plane": "over 50", "along c": 20}, "hole_density_of_states_mass_mₑ": 9.5, "effective_density_of_valence_states_at_300_K_per_cm3": 7.4e+20, "valence_top_at": "Γ", "distance_to_the_next_valence_band_of_its_spin_eV": 0.11, "distance_to_the_valence_top_of_the_other_spin_eV": 1.09}, "ground_state": {"method": "r²SCAN+rVV10", "program": "dft", "energy_above_hull_meV_per_atom": 61, "magnetic_order": "ferromagnetic", "kind_of_order_is_decided_in_this_method": false}, "notes_on_the_results": {"notes": ["Electrons, whose edge lies at the zone-boundary point k = (0, 0, 1.5): 130 mₑ in the ab plane and 66 along c, with a harmonic mean of 99. Their density-of-states mass, that of one band with both spins which would hold as many carriers as all their valleys do, is 17.6 mₑ. At the edge's own wavevector, the next band of its spin lies 0.12 eV higher. Among the states within 0.1 eV of the edge, that vertical distance falls to about 0.08 eV. The other spin's edge lies about 0.68 eV higher.", "Holes, whose edge lies at Γ: 68 mₑ in the ab plane and 20.1 along c, with a harmonic mean of 37.9. Their density-of-states mass, that of one band with both spins which would hold as many carriers as all their valleys do, is 9.52 mₑ. At the edge's own wavevector, the next band of its spin lies 0.16 eV lower. Among the states within 0.1 eV of the edge, that vertical distance falls to about 0.11 eV. The other spin's edge lies about 1.09 eV lower.", "HSE06 puts the conduction bottom at zone-boundary point k = (0.5, 0, 0.5), so the electrons' masses may differ from these.", "HSE06 puts the valence top at zone-boundary point k = (0, 0, 1.5), so the holes' masses may differ from these.", "The gap of these bands, 1.88 eV, is well under HSE06's, 3.60, so their edges may be other states than the real ones, or have other shapes.", "The remaining notes are on the crystal's structure and ground state.", "The magnetic order is undecided, since the lowest states are too close to rank with confidence. The spins lie 7.9 Å or more apart and hardly couple, so they would be paramagnetic at all but the lowest temperatures."], "on_the_method": {"known_error": "We have no test on magnets or on bands as narrow as its electrons' and holes', whose masses depend strongly on the functional, and whose real carriers often hop as small polarons."}}, "run_times": {"this_property": ["r²SCAN+rVV10 single point with band energies, 4 runs (10 atoms, 128 k-points, spin-polarised): from 78 s (bands at 30 k-points) to 4.2 min (bands at 320 k-points) on 16 vCPUs (Intel Xeon), summing to 11 min.", "BoltzTraP2, band interpolation and Boltzmann transport (10 atoms, 7 bands, 33 irreducible k-points): 4 s on 4 vCPUs (AMD EPYC).", "Together these used 3.0 vCPU-hours."]}}